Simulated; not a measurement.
{"material": "amorphous In₆Se₉₄", "family": "selector and phase-change alloys", "design": {"base": "Se", "second": "In", "second_percent": 6, "third": null, "third_percent": 0, "fourth": null, "fourth_percent": 0}, "nominal_atomic_percent": {"In": 6.0, "Se": 94.0}, "method": "One cell of this glass, which learned potentials quenched from the melt and DFT then relaxed. One cell's values scatter about the glass's. The melts were cooled under a load, which was chosen to bring six trial glasses near their measured densities. So fast a quench leaves more disorder than a real glass has, and the composition may really crystallise or unmix. VASP then calculated the cells in r²SCAN+rVV10 at one k-point, without spin. A learned potential proposes how the ions follow a strain or a field, and directions in which it slides are pinned. That can leave one cell's modulus a fifth too high. The moduli are Voigt's averages, an upper bound. Neighbours are counted within 0.4 Å of the sum of their covalent radii but not across four-membered rings, and their means are over the atoms. The mean bond length averages each kind of bond's median. The formation energy is from the elements' crystals and molecules, with no correction. The electrons' responses are plain r²SCAN's. The spectrum is of independent electrons on a finer mesh, with the empty bands raised by HSE06's shift. Tauc's line is fitted where α is 100,000 to 400,000 per cm. The index is at 1550 nm, from that spectrum alone. The index leaves out the defects' absorption, below the Tauc gap or under 0.25 eV in r²SCAN. A nearly gapless cell's index can be a fifth from the others'.", "check_against_measurements": {"summary": "Against measurements on chalcogenide films and glasses, this method's mean error, and its root-mean-square error in a change, were: density 3% low and 4% (32 cases, and 1 with no value); Young's modulus 14% low and 20% (32 cases); index 7% high and 11% (18 cases); dielectric constant κ 4% high and 24% (8 cases, and 2 with no value); Tauc gap 22% low and 29% (27 cases). Over amorphous materials of all sorts, they were 1% high and 2% for 50 bond lengths, and 1% high and 13% for 53 coordination numbers. Between like materials the Tauc gap did no better than predicting no change. There were too few cases to judge dielectric constant κ. No formation energy or thermal conductivity was compared.", "properties": {"density": {"bar": "met", "least_change_taken_as_resolved": "10%"}, "Young's modulus": {"bar": "missed, with an error in a change of 20%, against a bar of 13% and 44% for predicting no change", "least_change_taken_as_resolved": "22%"}, "refractive index": {"bar": "missed, with an error in a change of 11%, against a bar of 3.5% and 22% for predicting no change", "least_change_taken_as_resolved": "13%"}, "mean bond length": {"bar": "missed, with an error in a change of 2.7% among films, against a bar of 2% and 22% for predicting no change", "least_change_taken_as_resolved": "4%"}, "mean coordination number": {"bar": "missed, with an error in a change of 13% (15% among films), against a bar of 10% and 69% for predicting no change", "least_change_taken_as_resolved": "17%"}}, "failed": {"Tauc gap, between like materials": "an error in a change of 29%, against a bar of 9% and 24% for predicting no change"}}, "atoms_in_the_cell": {"In": 6, "Se": 94}, "density_g_per_cm3": 4.329, "youngs_modulus_gpa": 13.776, "mean_coordination": 2.22, "mean_bond_length_angstrom": 2.432, "formation_energy_ev_per_atom": 0.01, "refractive_index": 2.68, "tauc_gap_ev": 1.374, "bulk_modulus_gpa": 10.578, "shear_modulus_gpa": 5.369, "hse06_gap_between_levels_at_gamma_ev": 0.279, "failures": ["It gave no response to a field. Its gap in r²SCAN is under 0.25 eV, which is too narrow for a finite field."], "structure_from_the_learned_potential": {"cubic_cell_side_angstrom": 14.619, "positions_angstrom": {"In": [[10.823, 13.766, 7.725], [12.327, 11.374, 5.254], [14.084, 0.465, 8.943], [1.36, 13.087, 6.239], [13.202, 0.84, 5.31], [13.689, 11.105, 8.825]], "Se": [[4.854, 11.711, 2.087], [11.323, 11.195, 7.743], [12.633, 8.888, 12.212], [4.855, 5.488, 6.92], [6.993, 12.664, 2.032], [0.422, 4.769, 5.818], [12.708, 3.032, 0.597], [12.679, 11.985, 11.253], [0.198, 5.209, 1.865], [0.048, 3.799, 7.971], [1.904, 4.432, 0.566], [8.106, 12.902, 9.824], [6.078, 5.149, 0.771], [14.395, 5.725, 10.966], [8.86, 1.942, 14.167], [6.269, 8.109, 10.613], [11.896, 13.977, 10.364], [0.117, 10.823, 5.988], [9.266, 10.506, 3.287], [0.401, 14.034, 3.64], [3.757, 10.19, 10.101], [11.546, 6.887, 0.628], [8.232, 13.74, 7.634], [11.877, 3.45, 12.988], [13.843, 8.314, 3.188], [5.086, 9.459, 2.76], [3.014, 8.874, 11.866], [9.286, 11.544, 13.824], [9.169, 5.788, 2.688], [0.868, 1.045, 6.613], [4.287, 0.757, 2.475], [2.881, 4.112, 10.355], [7.677, 6.64, 11.737], [7.142, 7.361, 7.799], [3.874, 13.046, 5.607], [10.173, 6.16, 6.325], [4.188, 1.365, 0.186], [12.926, 14.167, 14.159], [4.03, 8.169, 1.113], [14.27, 1.38, 0.172], [11.971, 1.498, 7.671], [2.273, 1.955, 11.064], [12.905, 4.772, 4.91], [13.816, 12.308, 2.614], [3.526, 3.997, 4.043], [7.187, 4.517, 10.938], [6.357, 1.127, 11.415], [9.479, 2.929, 4.747], [3.518, 6.925, 8.214], [10.69, 9.327, 10.802], [11.172, 7.884, 7.459], [8.427, 2.37, 8.235], [6.561, 10.471, 5.977], [12.728, 6.523, 12.366], [7.669, 2.046, 1.545], [14.427, 8.722, 9.488], [5.743, 7.278, 14.406], [13.069, 8.638, 0.998], [3.75, 14.269, 9.138], [7.908, 10.079, 12.348], [12.042, 13.474, 1.587], [0.956, 12.895, 8.979], [10.251, 7.388, 9.691], [2.042, 6.126, 13.437], [9.102, 4.189, 9.493], [8.135, 7.144, 5.667], [11.092, 9.344, 4.205], [4.687, 12.613, 7.761], [8.526, 0.17, 11.099], [3.792, 5.175, 12.25], [7.208, 9.722, 8.1], [2.282, 8.351, 6.805], [3.968, 14.007, 13.588], [3.688, 3.523, 6.408], [14.568, 1.914, 11.054], [2.515, 2.043, 3.3], [1.49, 11.396, 14.366], [7.824, 13.189, 14.477], [11.232, 13.717, 4.931], [5.433, 1.307, 9.288], [8.975, 1.159, 3.302], [1.06, 9.99, 12.524], [12.601, 2.789, 3.676], [6.858, 5.73, 2.902], [1.219, 7.059, 3.017], [1.653, 13.545, 13.454], [7.566, 3.096, 6.164], [8.404, 11.679, 5.127], [0.135, 7.665, 7.446], [9.755, 4.097, 13.668], [13.105, 5.164, 9.017], [5.788, 10.673, 13.124], [9.393, 7.619, 1.167], [4.841, 11.894, 11.397]]}}, "structure_relaxed_by_dft": {"cubic_cell_side_angstrom": 14.6, "positions_angstrom": {"In": [[10.849, 13.725, 7.746], [12.234, 11.321, 5.213], [14.088, 0.456, 8.929], [1.345, 13.034, 6.24], [13.196, 0.847, 5.331], [13.616, 11.083, 8.786]], "Se": [[4.728, 11.689, 2.1], [11.232, 11.1, 7.72], [12.637, 8.955, 12.079], [4.709, 5.415, 6.982], [6.825, 12.728, 2.074], [0.429, 4.823, 5.769], [12.614, 3.107, 0.39], [12.787, 11.982, 11.235], [0.206, 5.178, 1.895], [0.35, 3.834, 7.937], [1.955, 4.413, 0.649], [7.826, 13.062, 9.763], [6.148, 5.122, 0.784], [14.559, 5.721, 11.053], [8.619, 1.917, 14.172], [6.333, 7.952, 10.674], [11.867, 13.955, 10.371], [0.077, 10.729, 5.953], [9.114, 10.539, 3.282], [0.387, 13.906, 3.71], [3.836, 10.104, 10.145], [11.542, 6.898, 0.547], [8.223, 13.811, 7.567], [11.61, 3.357, 12.807], [13.743, 8.252, 3.216], [5.067, 9.438, 2.739], [2.993, 8.811, 11.893], [9.239, 11.665, 13.984], [9.16, 6.012, 2.78], [0.931, 1.054, 6.64], [4.159, 0.73, 2.519], [3.011, 4.058, 10.531], [7.867, 6.485, 11.528], [7.065, 7.37, 7.87], [3.904, 12.887, 5.716], [9.964, 5.976, 6.39], [4.205, 1.38, 0.235], [12.864, 14.126, 14.168], [4.031, 8.129, 1.087], [14.178, 1.423, 0.065], [11.985, 1.562, 7.678], [2.253, 1.95, 11.32], [12.845, 4.657, 4.966], [13.742, 12.198, 2.625], [3.485, 3.998, 4.021], [7.454, 4.677, 10.088], [6.323, 1.483, 11.254], [9.583, 2.909, 4.665], [3.261, 6.774, 8.261], [10.616, 9.208, 10.728], [11.263, 7.632, 7.328], [8.558, 2.141, 8.154], [6.555, 10.459, 6.087], [12.799, 6.587, 12.332], [7.528, 2.047, 1.616], [14.245, 8.627, 9.418], [5.786, 7.253, 14.4], [13.063, 8.639, 1.002], [3.714, 14.399, 9.192], [7.942, 10.088, 12.575], [12.017, 13.467, 1.641], [0.956, 12.821, 8.952], [10.404, 7.234, 9.629], [2.03, 6.124, 13.524], [9.573, 3.874, 9.503], [8.056, 7.151, 5.687], [10.947, 9.322, 4.111], [4.661, 12.651, 7.917], [8.423, 0.298, 11.054], [3.862, 5.221, 12.365], [7.277, 9.71, 8.18], [2.295, 8.372, 6.833], [4.034, 14.032, 13.59], [3.689, 3.41, 6.355], [14.553, 2.028, 10.967], [2.391, 2.104, 3.24], [1.479, 11.429, 14.311], [7.69, 13.266, 14.497], [11.19, 13.711, 4.974], [5.42, 1.448, 9.114], [8.985, 1.15, 3.25], [1.052, 10.005, 12.501], [12.788, 2.755, 3.592], [6.841, 5.77, 2.927], [1.162, 7.056, 3.095], [1.716, 13.556, 13.355], [7.741, 3.106, 6.171], [8.35, 11.712, 5.157], [0.021, 7.791, 7.275], [9.556, 4.061, 13.608], [13.486, 5.363, 8.946], [5.781, 10.598, 13.253], [9.386, 7.647, 1.036], [4.861, 11.815, 11.491]]}}, "run_times": ["melt and quench on a learned NEP in LAMMPS, and an anneal on PET-MAD-S 1.6, 6 runs (100 atoms): 902 to 1,601 s each on 4 vCPUs (AMD EPYC).", "r²SCAN+rVV10 relaxation in VASP, 6 runs (100 atoms): 1,055 to 3,734 s each on 16 vCPUs (AMD EPYC, Intel Xeon).", "a step, with no result, 4 runs: 91 to 135 s each on 16 vCPUs (AMD EPYC, Intel Xeon).", "r²SCAN+rVV10 elastic constants in VASP, 6 runs (100 atoms): 705 to 1,357 s each on 16 vCPUs (AMD EPYC, Intel Xeon).", "HSE06 levels in VASP, 4 runs (100 atoms): 180 to 269 s each on 16 vCPUs (AMD EPYC, Intel Xeon).", "r²SCAN optical spectrum in VASP, 4 runs (100 atoms): 399 to 576 s each on 16 vCPUs (AMD EPYC, Intel Xeon)."]}